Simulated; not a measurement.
{"formula": "AgBi2NbO6", "space_group": "P2_1/c", "property": "band gap", "method": {"name": "HSE06, without phonons or spin–orbit coupling, but for the values that name the coupling", "program": "dft", "known_error": "In our tests on 25 oxides of early transition metals to which it gave 2 to 4 eV, HSE06 missed the measured gap, mostly an edge of absorption, by 0.4 eV on average, and was usually too wide."}, "notes": ["The change that spin–orbit coupling makes to the gap is from HSE06 made self-consistent with it.", "Coordinates of k are in the reciprocal axes of the conventional cell."], "caution": "The crystal's structure or ground state is in some doubt; see the notes after the results.", "structure": {"cell": {"a": 5.741, "b": 5.247, "c": 11.189, "beta": 119.11}, "sites": [["Ag", "2a", 0, 0, 0], ["Bi", "4e", 0.2074, 0.047, 0.7185], ["Nb", "2d", 0.5, 0, 0.5], ["O", "4e", 0.1566, 0.1959, 0.4229], ["O", "4e", 0.3021, 0.7653, 0.8663], ["O", "4e", 0.4175, 0.6733, 0.1371]], "relaxed_in": "r²SCAN", "starting_structure": "a calculated one from the Alexandria database"}, "values": {"band_gap_eV": 3.08, "gap_type": "indirect", "valence_top_at": "zone-boundary point k = (0, 0.5, 0.5)", "conduction_bottom_at": "Γ", "least_direct_gap_eV": 3.59, "least_direct_gap_at": "Γ", "band_gap_with_spin_orbit_eV": 2.92, "least_direct_gap_with_spin_orbit_eV": 3.31}, "ground_state": {"method": "r²SCAN", "program": "dft", "energy_above_hull_meV_per_atom": 51, "band_gap_eV": 2.22, "band_gap_with_spin_orbit_eV": 2.07, "magnetic_order": "none"}, "notes_on_the_results": {"notes": ["The remaining notes are on the crystal's structure and ground state.", "The crystal's relaxation moved far from the starting structure."]}, "run_times": {"this_property": ["HSE06 single point with band energies (20 atoms, 32 k-points, bands at 6 k-points): 28 s on 16 vCPUs (AMD EPYC).", "HSE06 single point (20 atoms, 18 k-points): 15 s on 16 vCPUs (AMD EPYC).", "HSE06+SOC single point (20 atoms, 18 k-points): 1.9 min on 16 vCPUs (AMD EPYC).", "Together these used 41 vCPU-minutes."]}}